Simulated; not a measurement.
{"formula": "Sr2SnO4", "space_group": "Cmce", "property": "Seebeck coefficient against doping and temperature", "of": {"carriers": "electrons"}, "method": {"name": "Boltzmann equation at a constant relaxation time, on HSE06's bands with spin–orbit coupling, as our own script fitted them to its levels and r²SCAN's", "program": "The DFT code and BoltzTraP2 26.3.1", "known_error": "In our only tests with gaps over 1 eV in r²SCAN, on three oxides and TiCoSb, whose gaps reach 2.2 eV, it fell short of all 14 measured coefficients, typically by a third."}, "notes": ["BoltzTraP2 interpolated the bands from 136 k-points that symmetry leaves distinct, and misses further points near the edges by about 3 meV.", "Each mass is that of one parabolic band with as many electrons and the same conductivity or Seebeck coefficient.", "The values without an axis are for grains of all orientations side by side.", "While one sign of carrier conducts, the coefficient depends on how the relaxation time changes with energy, and not on its length. The second set of values has scattering in proportion to the density of states, which in doped crystals missed measurements by more, nearly always falling short, and sometimes had the wrong sign.", "The highest power factor is sought among the dopings of 10¹⁷ to 10²¹ per cm³ that give the coefficient the carriers' own sign, and leave the Fermi level within 0.5 eV of the gap.", "Doping only moves the Fermi level in the static crystal's bands, which is crude at 10²¹ per cm³. Phonon drag and polarons are left out, and whether the crystal can be so doped or so heated isn't calculated.", "The remaining notes are on the crystal's structure and ground state.", "The gap in r²SCAN is typically 20 to 30% too narrow, by our tests."], "caution": "Some of these results are doubtful; see the notes after them.", "values": {"net_doping_per_cm3": [1e+18, 1e+19, 1e+20, 1e+21], "seebeck_coefficient_microvolt_per_K": {"300 K": [-370, -183, -54, null], "600 K": [-461, -266, -102, null], "900 K": [-514, -318, -141, null]}, "seebeck_coefficient_with_scattering_by_density_of_states_microvolt_per_K": {"300 K": [-321, -142, -33, null], "600 K": [-411, -219, -67, null], "900 K": [-463, -268, -97, null]}, "seebeck_coefficient_by_axis_microvolt_per_K": {"a": {"300 K": [-371, -184, -55, null], "600 K": [-462, -268, -103, null], "900 K": [-516, -320, -143, null]}, "b": {"300 K": [-369, -182, -52, null], "600 K": [-457, -263, -97, null], "900 K": [-509, -312, -133, null]}, "c": {"300 K": [-371, -184, -55, null], "600 K": [-462, -268, -103, null], "900 K": [-516, -320, -143, null]}}, "conductivity_over_relaxation_time_1e18_per_ohm_m_s": {"300 K": [0.073, 0.72, 6.8, null], "600 K": [0.071, 0.7, 6.7, null], "900 K": [0.068, 0.68, 6.5, null]}, "conductivity_over_relaxation_time_by_axis_1e18_per_ohm_m_s": {"a": {"300 K": [0.079, 0.79, 7.5, null], "600 K": [0.077, 0.77, 7.4, null], "900 K": [0.075, 0.75, 7.3, null]}, "b": {"300 K": [0.06, 0.59, 5.4, null], "600 K": [0.057, 0.56, 5.2, null], "900 K": [0.054, 0.54, 5.0, null]}, "c": {"300 K": [0.08, 0.79, 7.5, null], "600 K": [0.078, 0.77, 7.5, null], "900 K": [0.076, 0.76, 7.3, null]}}, "fermi_level_above_the_conduction_band_bottom_eV": {"300 K": [-0.04, 0.03, 0.19, null], "600 K": [-0.15, -0.02, 0.18, null], "900 K": [-0.27, -0.08, 0.16, null]}, "conductivity_mass_in_electron_masses": {"300 K": [0.39, 0.39, 0.41, null], "600 K": [0.4, 0.4, 0.42, null], "900 K": [0.41, 0.41, 0.43, null]}, "seebeck_mass_in_electron_masses": {"300 K": [0.38, 0.38, 0.39, null], "600 K": [0.39, 0.39, 0.4, null], "900 K": [0.39, 0.39, 0.4, null]}, "highest_power_factor_over_relaxation_time_1e10_W_per_m_K2_s": {"300 K": 2.6, "600 K": 7.2, "900 K": 13}, "doping_at_that_power_factor_per_cm3": {"300 K": 2e+19, "600 K": 6e+19, "900 K": 1e+20}, "seebeck_coefficient_at_that_power_factor_microvolt_per_K": {"300 K": -130, "600 K": -132, "900 K": -136}, "gap_of_these_bands_eV": 4.61}, "structure": {"cell": {"a": 5.718, "b": 12.535, "c": 5.807}, "sites": [["Sr", "8f", 0, 0.1469, 0.4873], ["Sn", "4a", 0, 0, 0], ["O", "8e", 0.25, 0.4833, 0.25], ["O", "8f", 0, 0.1628, 0.0468]], "relaxed_in": "r²SCAN", "starting_structure": "a calculated one from the Materials Project"}, "ground_state": {"method": "r²SCAN", "program": "dft", "energy_above_hull_meV_per_atom": 0, "magnetic_order": "none"}, "notes_on_the_results": {"notes": ["The bands are r²SCAN's, corrected by a fit to HSE06's own levels at 50 k-points. Near the edges the fit misses a point that is left out of it by about 12 meV, on average.", "The bands have a gap of 4.61 eV, against a gap of 3.67 eV in r²SCAN with spin–orbit coupling.", "Within 0.3 eV of their bottom, the conduction bands have minima at Γ (one valley). Near the valence band's top the fit misses one of HSE06's own levels by 46 meV.", "A null Seebeck coefficient at one doping is where the Fermi level would lie over 0.5 eV beyond the gap, which wasn't calculated."]}, "run_times": {"this_property": ["r²SCAN+SOC single point with band energies, 5 runs (14 atoms, 48 k-points): from 15 s (bands at 14 k-points) to 52 s (bands at 97 k-points) on 16 vCPUs (AMD EPYC), summing to 2.4 min.", "Gaussian-process model of a hybrid's correction to the bands, 4 runs: 2 s each on 4 vCPUs (AMD EPYC), summing to 8 s.", "HSE06+SOC single point with band energies, 3 runs (14 atoms, 3×3×3 k-mesh, light settings): from 4.7 min (bands at 12 k-points) to 10 min (bands at 18 k-points) on 16 vCPUs (AMD EPYC), summing to 21 min.", "BoltzTraP2, band interpolation and Boltzmann transport (14 atoms, 14 bands, 136 irreducible k-points): 8 s on 4 vCPUs (AMD EPYC).", "BoltzTraP2, band interpolation and search for valleys (14 atoms, 14 bands, 136 irreducible k-points): 4 s on 4 vCPUs (AMD EPYC).", "Together these used 6.2 vCPU-hours."]}}